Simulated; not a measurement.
{"formula": "Y2PdGa2", "space_group": "C2/m", "property": "Bader charges", "method": {"name": "r²SCAN, with Bader's analysis of the density", "program": "our DFT code", "known_error": "In our tests on over 100 crystals, our DFT code's and VASP's mean charges of an element differed by 0.01 e in the median, and by about 0.3 e at most, in perchlorates, where our DFT code's match a calculation with all the electrons."}, "notes": ["Sites are numbered by element in the order of the structure's list, and are given only where an element's atoms differ by 0.05 e or more.", "A Bader charge is not an oxidation state: in a salt it's usually smaller, and in an alloy it also counts how the atoms share the space.", "Our own script averages the atoms' charges, and gives any maximum of the density on a bond between two like atoms of a non-metal or metalloid to those atoms.", "Electrons between the atoms, as in an electride, count as an atom's unless the density has a maximum there."], "structure": {"cell": {"a": 10.625, "b": 4.319, "c": 10.527, "beta": 117.4}, "sites": [["Y", "4i", 0.0109, 0, 0.3291], ["Y", "4i", 0.188, 0, 0.1145], ["Pd", "4i", 0.2743, 0, 0.6551], ["Ga", "4i", 0.3592, 0, 0.4427], ["Ga", "4i", 0.4768, 0, 0.111]], "relaxed_in": "r²SCAN", "starting_structure": "a calculated one from the Alexandria database"}, "values": {"mean_charges_e": {"Y": 1.65, "Pd": -1.37, "Ga": -0.96}, "charges_of_unlike_sites_e": {"Ga1": -0.46, "Ga2": -1.46}, "mean_basin_volumes_Å3": {"Y": 16.8, "Pd": 24.8, "Ga": 24.4}}, "ground_state": {"method": "r²SCAN", "program": "our DFT code", "energy_above_hull_meV_per_atom": 19, "magnetic_order": "none"}, "run_times": {"this_property": ["Our DFT code, r²SCAN single point with Bader charges (10 atoms, 480 k-points): 16 s on 16 vCPUs (AMD EPYC)."]}}